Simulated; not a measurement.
{"formula": "RhSi", "space_group": "P2_1/c", "property": "relaxed structure and ground state", "method": {"name": "OFR2", "program": "VASP 6.6.1", "in_general": "The crystal is relaxed with density functional theory in VASP, a plane-wave PAW code, using OFR2, a meta-GGA functional that takes the density's Laplacian in place of the orbitals' kinetic energy, with spin. DFT starts from a learned potential's guess (PET-MAD or PET-OMat) where that lies near the starting structure, and from the starting structure too where the guess goes far. A few collinear magnetic orders are tried wherever a moment survives, and the relaxation keeps the starting symmetry unless such an order lowers it. All this is at 0 K, for perfectly ordered crystals, without zero-point energy, spin–orbit coupling, a Hubbard U or long-range dispersion forces. VASP gives the energies, forces and stresses, and our own optimiser moves the atoms and the cell, with the stress corrected for the finite cutoff. In our tests 14 of 17 magnets with up to four atoms gave a result, for 4 to 38 core-hours each, and most larger ones hadn't after three hours on 16 CPUs. Its stress missed its energy's slope by enough to move the volumes of elemental H, Mn and Fe by 4 to 5%, and its forces on Zr were noisy by up to 0.08 eV/Å. Two elements that it doesn't take here converged in it to energies that seem too low by over 0.1 eV per atom, and a compound could do the same.", "caveats": ["In our tests this functional took one or more elements, which it isn't run on, to energies that seem too low by over 0.1 eV per atom. A compound could do the same."]}, "values": {"volume_Å3_per_atom": 13.16, "density_g_per_cm3": 8.27, "formation_energy_eV_per_atom": -0.772, "band_gap_eV": 0.0, "magnetic_order": "none"}, "structure": {"cell": {"a": 4.552, "b": 4.559, "c": 5.584, "beta": 114.73}, "sites": [["Rh", "4e", 0.1997, 0.1431, 0.3798], ["Si", "4e", 0.2844, 0.6464, 0.5546]], "relaxed_in": "OFR2", "starting_structure": "a measured one from the Crystallography Open Database", "before_relaxation": {"space_group": "P2_1/c", "cell": {"a": 4.588, "b": 4.568, "c": 5.535, "beta": 115.92}, "sites": [["Rh", "4e", 0.1994, 0.1499, 0.3994], ["Si", "4e", 0.303, 0.638, 0.606]]}}, "measured": ["Measured at an unlisted temperature: a = 4.588 Å, b = 4.568 Å, c = 5.535 Å and β = 115.92° (Schellenberg et al., Journal of the Less-Common Metals 109, 261, 1985; COD 1540903). The relaxed volume is 0.9% larger. In the measured cell, the relaxed fractional coordinates put every atom within 0.27 Å of its measured place."], "notes_on_the_results": {"notes": ["Relaxed RhSi: space group P2_1/c, 8 atoms in the primitive cell, 13.16 Å³ per atom, 8.27 g/cm³", "Neighbours: Rh has 7 Si (6 at 2.40 to 2.57 and 1 at 3.05 Å) and 6 Rh at 2.81 to 2.98 Å. Si has 7 Rh (6 at 2.40 to 2.57 and 1 at 3.05 Å) and 4 Si (1 at 2.65, 1 at 2.74 and 2 at 2.95 Å).", "DFT ends in this structure both from the starting structure and from a learned potential's guess.", "Formation energy: −0.772 eV per atom, from fcc Rh (space group Fm-3m) and Si (space group Fd-3m).", "Magnetism: no moments. No lower state came from starting with parallel spins.", "Band gap (OFR2): none, as the valence and conduction bands overlap, by at least 0.40 eV. The density of states at the Fermi level, averaged over about 0.1 eV, is 0.08 per eV per atom."]}, "run_times": {"this_calculation": ["VASP, OFR2 single point, 3 runs (8 atoms, light settings): from 2.0 min (48 k-points, spin-polarised) to 2.5 min (252 k-points) on 4 vCPUs (AMD EPYC), summing to 6.6 min.", "VASP, OFR2 single point, 2 runs (8 atoms): 1.7 min (252 k-points, spin-polarised, light settings) and 2.1 min (420 k-points) on 16 vCPUs (AMD EPYC).", "The learned potential PET-OMat, finite-difference Hessian to precondition DFT's relaxation, 3 runs (8 atoms): 10 to 13 s each on 4 vCPUs (AMD EPYC), summing to 34 s.", "VASP, OFR2 relaxation, 3 runs (8 atoms): from 1.8 min (72 k-points, 3 steps) to 3.7 min (192 k-points, 3 steps) on 16 vCPUs (AMD EPYC), summing to 9.2 min.", "VASP, OFR2 single point with band energies (8 atoms, 420 k-points, bands at 1,458 k-points): 16 min on 16 vCPUs (Intel Xeon).", "Together these used 8.3 vCPU-hours."]}}